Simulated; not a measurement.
{"material": "amorphous SiO₂/largely crystalline HfO₂ with an oxide layer of 75% Ta and 25% Ce", "family": "dipole layers between amorphous silica and largely crystalline hafnia", "design": {"dopant": "Ce", "codopant": "Ta", "share": 75}, "added_cations_1e14_per_cm2": {"Ce": 1.81, "Ta": 5.44}, "method": "Learned potentials made this structure. NEP89 quenched the two films, and PET-MAD relaxed them, and then, with every mass set to 25 u, melted the middle of the stack at 5000 K, held it at 3200 K for 4.5 ps, cooled it to 1400 K in 9 ps and then to 100 K, and relaxed it. r²SCAN at 500 eV (PAW, Γ point, dipole correction) then relaxed it for up to 12 steps, towards 0.12 eV/Å. Atoms tagged 0 stayed where the potentials put them, and those tagged 2 moved as one body. The undoped stacks' and crystalline oxides' values were calculated beforehand in the DFT code, with the same PAW files. A threshold shift is the vacuum step of a blank, which is the same stack with a layer of HfO₂, less this stack's.", "check_against_measurements": "This method missed its check: for six elements, differences between mean shifts were 0.32 V off, where 0.25 was allowed and predicting no change gives 0.44. That supports a large change's direction, and not its size. The other quantities are unchecked. No measured shift was compared for Ce.", "limits": "There is no silicon channel, gate metal or fixed charge, and the layer was put at the interface by hand. The potentials have no explicit long-range electrostatics. PET-MAD's energies favour large dipoles more than r²SCAN's do, so it probably exaggerates differences between layers. The slab's free faces can set its gap. The melt's height is fixed by an assumed volume for each oxide, which the added thickness mostly repeats.", "note": "This is one small glass. Its step scatters from glass to glass by 0.6 to 1.2 V, depending on the layer, so only the mean of many is a prediction. A state's shares are as the DFT code divides it among the atoms, and another division would give other shares.", "zero_of_the_shifts": "The blank only adds HfO₂ to HfO₂, which should shift nothing, yet its vacuum step lies 0.26 ± 0.05 V from that of the stack with no layer, for an unknown cause. So the zero of these shifts is unsure by about that much, and those from the blank were mostly more negative than the measured ones.", "threshold_shift_of_all_cells_V": {"mean": -0.377, "standard_error": 0.063, "cells": 125, "mean_from_the_stack_with_no_layer": -0.113}, "r2SCAN": {"vacuum_step_hafnia_less_silica_eV": -2.081, "slab_gap_eV": 1.542, "highest_filled_state_shares": {"O": 0.94, "Si": 0.04, "Hf": 0.0, "Ta": 0.02, "Ce": 0.0}, "lowest_empty_state_shares": {"O": 0.03, "Si": 0.0, "Hf": 0.0, "Ta": 0.0, "Ce": 0.96}, "threshold_shift_V": 0.185, "largest_force_left_eV_per_angstrom": 0.665, "dopants": {"Ce": {"effective_coordination_number": 4.29, "oxygen_bond_angstrom": 2.207, "share_of_its_oxygens_on_Si": 0.43, "share_of_its_oxygens_on_Hf": 0.0}, "Ta": {"effective_coordination_number": 4.93, "oxygen_bond_angstrom": 1.933, "share_of_its_oxygens_on_Si": 0.08, "share_of_its_oxygens_on_Hf": 0.58}}, "Si_O_Si_bridges": 46, "oxygens_on_one_Si": 5, "O_O_bonds": 0}, "structure_from_the_learned_potentials": {"cell_angstrom": [10.5, 10.5, 30.0], "elements": "O O O O Si Si O Si Si Si Si O O Si O O O O Si O O O Si O O O Si Si O Si Si Si Si O O O O Si O O O Si O Si O O O O Si O O O O O O Si Si O Si O O O O O Si O O O O Si O O Hf O O O O O O O O O O O O O O Hf O Hf O Hf O O Hf O O O O O Hf Hf O Hf O O O O O Hf O Hf Hf Hf O Hf O Hf O Hf O O O O O O Hf Hf Hf O Hf O O O Hf Hf Hf O O O O Hf Hf O O O O Ta Ta O Ta O O Ce O O O Ce O O O O Ta O O O O Ta O O Ta", "tags": "111001101011111101001001001001000101011101111011100000110100111010100101112111121122211222112212121121212222222112221212121211122212112121121112111111111111111111111111111", "positions_angstrom": [[1.351, 3.514, 10.754], [10.258, 6.621, 13.358], [1.628, 4.78, 12.971], [1.158, 9.436, 7.364], [10.282, 9.322, 8.171], [6.068, 5.401, 12.464], [3.365, 10.363, 12.836], [3.871, 9.848, 6.679], [1.16, 3.358, 12.376], [7.702, 5.45, 6.63], [3.846, 0.201, 9.568], [3.92, 6.863, 10.633], [0.802, 6.088, 10.866], [7.81, 9.675, 13.37], [4.636, 5.961, 13.023], [10.036, 3.147, 12.593], [6.388, 6.367, 6.431], [0.742, 10.253, 12.126], [8.786, 3.986, 9.023], [4.925, 8.612, 6.509], [10.246, 4.624, 9.027], [4.45, 1.598, 9.0], [5.206, 7.167, 7.192], [9.466, 1.249, 10.828], [5.641, 7.363, 8.757], [8.546, 9.056, 5.591], [3.839, 7.143, 12.218], [4.771, 2.083, 7.487], [7.656, 3.997, 5.896], [1.082, 4.838, 9.869], [1.164, 9.407, 5.753], [3.706, 4.853, 8.087], [9.131, 0.048, 5.994], [4.888, 4.91, 9.212], [3.899, 6.18, 7.151], [8.312, 3.554, 10.497], [9.299, 10.493, 7.623], [8.912, 2.541, 11.614], [5.126, 1.337, 11.864], [2.544, 7.357, 15.129], [9.624, 7.906, 7.71], [9.935, 10.224, 11.165], [2.28, 7.296, 12.587], [5.964, 2.489, 12.525], [4.819, 9.825, 10.536], [0.422, 7.996, 5.345], [2.514, 0.556, 10.425], [6.412, 6.212, 11.074], [5.279, 6.325, 9.922], [3.931, 3.467, 7.255], [6.352, 2.299, 7.355], [4.395, 0.877, 6.444], [0.125, 0.099, 5.287], [2.744, 9.601, 5.494], [6.256, 10.131, 13.161], [2.16, 0.549, 12.008], [9.46, 7.758, 6.074], [8.69, 9.612, 12.012], [7.792, 2.586, 6.701], [8.871, 6.288, 5.854], [7.268, 5.394, 13.531], [7.638, 2.196, 12.607], [3.335, 0.637, 15.617], [8.246, 1.367, 5.712], [4.89, 10.124, 12.16], [8.867, 2.793, 7.912], [1.993, 2.011, 12.656], [2.251, 5.004, 8.786], [7.91, 5.144, 8.236], [1.054, 6.232, 12.481], [3.472, 9.816, 8.267], [10.301, 9.451, 9.787], [7.102, 2.492, 19.584], [6.292, 1.413, 16.362], [1.518, 9.441, 24.71], [3.154, 2.47, 17.268], [0.614, 5.866, 20.978], [0.61, 2.48, 17.464], [5.741, 9.632, 20.378], [6.76, 5.943, 24.713], [3.256, 9.522, 21.033], [0.737, 7.488, 19.128], [1.832, 7.69, 22.893], [9.576, 9.446, 24.66], [9.572, 5.95, 24.668], [0.095, 10.408, 18.672], [8.524, 2.481, 21.125], [5.613, 0.693, 24.282], [4.363, 4.2, 22.7], [8.205, 5.946, 23.191], [4.793, 9.699, 17.29], [7.369, 9.262, 19.076], [4.362, 0.693, 22.695], [7.088, 4.195, 22.897], [7.296, 5.956, 19.062], [7.087, 0.694, 22.897], [6.111, 4.216, 19.049], [4.318, 5.953, 24.658], [8.464, 9.343, 20.974], [10.044, 8.007, 16.057], [5.616, 4.194, 24.285], [4.411, 0.768, 20.58], [7.086, 7.695, 22.9], [4.711, 4.292, 20.631], [1.836, 0.693, 22.893], [9.615, 0.694, 22.707], [9.574, 2.444, 24.662], [6.761, 9.445, 24.713], [1.833, 4.197, 22.887], [2.95, 9.442, 23.177], [4.319, 9.446, 24.65], [9.728, 0.596, 20.544], [1.893, 9.318, 19.347], [0.37, 0.692, 24.288], [9.614, 4.197, 22.708], [5.612, 7.694, 24.286], [3.172, 2.437, 20.952], [0.371, 4.193, 24.289], [8.614, 7.672, 19.064], [0.368, 7.692, 24.291], [3.265, 5.972, 21.083], [1.517, 5.939, 24.711], [8.086, 0.748, 19.313], [1.517, 2.446, 24.704], [8.69, 3.776, 18.98], [3.182, 4.34, 19.268], [9.911, 4.125, 20.61], [2.953, 5.944, 23.18], [8.203, 9.445, 23.189], [4.32, 2.445, 24.649], [2.039, 2.676, 19.056], [6.761, 2.444, 24.709], [5.76, 2.497, 21.057], [0.528, 9.417, 20.873], [8.205, 2.444, 23.188], [9.874, 7.626, 20.634], [2.952, 2.446, 23.175], [5.411, 1.435, 18.845], [8.527, 5.806, 20.84], [9.615, 7.691, 22.707], [5.789, 6.016, 20.78], [4.766, 7.784, 20.541], [9.719, 4.156, 17.193], [4.362, 7.693, 22.697], [2.899, 0.64, 19.0], [5.667, 7.488, 15.627], [8.287, 9.739, 17.262], [2.021, 5.998, 19.539], [1.704, 1.79, 15.977], [5.853, 2.619, 14.156], [7.423, 1.924, 14.973], [1.342, 3.044, 14.844], [0.14, 5.514, 16.062], [4.361, 8.659, 15.173], [0.464, 2.272, 20.36], [5.723, 3.914, 11.884], [6.111, 7.6, 18.88], [8.645, 6.479, 14.811], [7.916, 8.29, 14.138], [0.282, 0.459, 15.712], [1.566, 8.92, 17.229], [8.2, 5.574, 17.22], [10.116, 9.715, 16.923], [3.209, 7.684, 19.289], [0.661, 4.516, 18.924], [2.313, 6.064, 17.592], [4.702, 8.436, 12.673], [1.323, 7.076, 16.416], [8.314, 0.363, 14.424], [8.607, 3.074, 15.792], [4.555, 0.988, 17.136]]}, "structure_after_r2SCAN": {"cell_angstrom": [10.5, 10.5, 30.0], "elements": "O O O O Si Si O Si Si Si Si O O Si O O O O Si O O O Si O O O Si Si O Si Si Si Si O O O O Si O O O Si O Si O O O O Si O O O O O O Si Si O Si O O O O O Si O O O O Si O O Hf O O O O O O O O O O O O O O Hf O Hf O Hf O O Hf O O O O O Hf Hf O Hf O O O O O Hf O Hf Hf Hf O Hf O Hf O Hf O O O O O O Hf Hf Hf O Hf O O O Hf Hf Hf O O O O Hf Hf O O O O Ta Ta O Ta O O Ce O O O Ce O O O O Ta O O O O Ta O O Ta", "tags": "111001101011111101001001001001000101011101111011100000110100111010100101112111121122211222112212121121212222222112221212121211122212112121121112111111111111111111111111111", "positions_angstrom": [[1.382, 3.466, 10.68], [10.408, 6.53, 13.391], [1.635, 4.575, 13.019], [1.158, 9.436, 7.364], [10.282, 9.322, 8.171], [6.384, 5.369, 12.441], [3.288, 10.293, 12.832], [3.871, 9.848, 6.679], [1.119, 3.248, 12.263], [7.702, 5.45, 6.63], [3.85, 0.196, 9.589], [4.098, 6.843, 10.833], [0.999, 6.059, 10.947], [7.849, 9.511, 13.334], [5.102, 6.106, 13.202], [9.998, 3.148, 12.501], [6.388, 6.367, 6.431], [0.731, 10.026, 12.112], [8.786, 3.986, 9.023], [4.925, 8.612, 6.509], [10.208, 4.697, 9.141], [4.45, 1.598, 9.0], [5.206, 7.167, 7.192], [9.434, 1.088, 10.916], [5.641, 7.363, 8.757], [8.546, 9.056, 5.591], [4.043, 7.142, 12.412], [4.771, 2.083, 7.487], [7.656, 3.997, 5.896], [1.11, 4.84, 9.88], [1.164, 9.407, 5.753], [3.706, 4.853, 8.087], [9.131, 0.048, 5.994], [4.867, 4.921, 9.237], [3.899, 6.18, 7.151], [8.28, 3.43, 10.45], [9.299, 10.493, 7.623], [8.877, 2.439, 11.585], [5.025, 1.412, 12.213], [3.518, 6.796, 15.349], [9.624, 7.906, 7.71], [9.914, 10.05, 11.182], [2.5, 7.046, 12.86], [6.024, 2.482, 12.787], [4.843, 9.945, 10.652], [0.422, 7.996, 5.345], [2.476, 0.497, 10.4], [6.574, 6.1, 10.991], [5.35, 6.308, 9.938], [3.931, 3.467, 7.255], [6.352, 2.299, 7.355], [4.395, 0.877, 6.444], [0.125, 0.099, 5.287], [2.744, 9.601, 5.494], [6.387, 10.182, 13.128], [2.091, 0.408, 11.976], [9.46, 7.758, 6.074], [8.707, 9.3, 11.973], [7.792, 2.586, 6.701], [8.871, 6.288, 5.854], [7.694, 5.333, 13.36], [7.669, 2.099, 12.639], [3.884, -0.018, 15.745], [8.246, 1.367, 5.712], [4.875, 10.184, 12.308], [8.867, 2.793, 7.912], [1.774, 1.852, 12.596], [2.251, 5.004, 8.786], [7.91, 5.144, 8.236], [1.221, 6.092, 12.56], [3.472, 9.816, 8.267], [10.301, 9.372, 9.776], [7.714, 1.853, 19.647], [6.718, 0.882, 16.333], [2.126, 8.809, 24.808], [3.777, 1.811, 17.396], [1.208, 5.23, 21.092], [1.225, 1.953, 17.515], [6.347, 8.993, 20.497], [7.368, 5.311, 24.811], [3.852, 8.891, 21.133], [1.353, 6.918, 19.322], [2.44, 7.059, 22.991], [10.183, 8.814, 24.758], [10.18, 5.318, 24.765], [0.744, 9.84, 18.763], [9.118, 1.857, 21.213], [6.221, 0.061, 24.379], [4.97, 3.568, 22.798], [8.812, 5.314, 23.289], [5.544, 8.954, 17.181], [7.975, 8.647, 19.185], [4.97, 0.061, 22.793], [7.696, 3.563, 22.995], [7.889, 5.337, 19.208], [7.695, 0.062, 22.995], [6.707, 3.585, 19.157], [4.926, 5.321, 24.756], [9.066, 8.733, 21.083], [10.7, 7.512, 15.963], [6.224, 3.563, 24.382], [5.045, 0.134, 20.65], [7.694, 7.063, 22.997], [5.295, 3.647, 20.709], [2.444, 0.061, 22.991], [10.223, 0.063, 22.805], [10.182, 1.812, 24.76], [7.369, 8.813, 24.811], [2.441, 3.565, 22.985], [3.558, 8.81, 23.275], [4.927, 8.814, 24.748], [10.35, -0.007, 20.634], [2.494, 8.7, 19.467], [0.978, 0.061, 24.386], [10.222, 3.565, 22.806], [6.22, 7.062, 24.383], [3.784, 1.811, 20.994], [0.978, 3.562, 24.386], [9.208, 7.062, 19.198], [0.976, 7.06, 24.389], [3.851, 5.344, 21.178], [2.125, 5.308, 24.809], [8.726, 0.113, 19.393], [2.125, 1.815, 24.802], [9.297, 3.143, 19.05], [3.778, 3.755, 19.319], [10.497, 3.494, 20.689], [3.561, 5.312, 23.278], [8.81, 8.813, 23.287], [4.928, 1.813, 24.747], [2.628, 2.1, 19.105], [7.369, 1.812, 24.806], [6.357, 1.844, 21.115], [1.129, 8.837, 20.994], [8.813, 1.812, 23.285], [10.465, 7.027, 20.757], [3.56, 1.814, 23.273], [6.09, 0.708, 18.893], [9.12, 5.18, 20.958], [10.223, 7.06, 22.805], [6.37, 5.376, 20.89], [5.355, 7.148, 20.64], [10.293, 3.657, 17.213], [4.97, 7.061, 22.795], [3.609, -0.065, 19.021], [6.856, 6.413, 15.882], [8.909, 9.062, 17.339], [2.584, 5.395, 19.649], [2.331, 1.215, 16.052], [6.164, 2.6, 14.419], [7.738, 1.665, 14.99], [2.243, 2.553, 14.969], [0.711, 4.987, 16.041], [5.563, 7.711, 15.248], [1.076, 1.664, 20.445], [5.804, 3.9, 12.096], [6.708, 6.979, 19.001], [8.898, 6.302, 14.914], [7.691, 8.154, 14.209], [0.801, -0.053, 15.795], [2.088, 8.265, 17.333], [8.846, 5.04, 17.411], [10.746, 9.148, 16.996], [3.819, 7.055, 19.369], [1.256, 3.921, 19.021], [2.766, 5.531, 17.669], [4.798, 8.49, 12.855], [1.982, 6.491, 16.336], [8.605, 0.146, 14.281], [9.033, 2.659, 15.841], [5.106, 0.255, 17.213]]}, "run_times": ["melt and quench of 2 cells with the learned potential PET-MAD, 64 runs (171 atoms): 2,213 to 5,624 s each on 4 vCPUs (AMD EPYC, Intel Xeon).", "r²SCAN relaxation, 128 runs (171 atoms): 453 to 12,162 s each on 16 vCPUs (AMD EPYC, Intel Xeon).", "HSE06 single point, 4 runs (171 atoms): 829 to 1,451 s each on 16 vCPUs (Intel Xeon)."]}